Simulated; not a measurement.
{"formula": "ZnO", "space_group": "P6_3mc", "property": "a dopant's or impurity's charge states, levels and formation energy", "of": {"defect": "Ti on Zn's site"}, "series": ["Guests on Zn's site in ZnO (P6_3mc)", "Ti on Zn's site in different crystals"], "results": {"r²SCAN": {"method": {"name": "r²SCAN supercell at one k-point, searched from several starting structures in PBEsol, corrected for its size, and set against HSE06's band edges, with the energies of the states that are stable or nearly so from a larger supercell of 140 atoms", "program": "VASP 6.6.1 for the supercells and the alignment of the band edges, and our DFT code for the host's permittivities, gap in HSE06 and competing phases, with our own scripts for the search, the relaxations and the size correction", "known_error": "As it's run here, against 45 measured levels of 3d metals on a site (19 in Si or Ge), this method was 0.21 eV off on average, or 17% of the gap (101% at worst), and mostly too high, where guessing mid-gap is 24% off. Any that it didn't find in the gap (8) count as at its edge. That missed our pass mark, since it often mistook the change from one guest to another. As it's run here, 30 levels of 3d metals were 0.19 eV from measured ones on average, or 22% of their mean depth, and mostly too high. Any that it didn't find in the gap (1) count as at its edge. The tests of the method as it's run here weren't blind: the calculation, and our rules for which values count, were refined after results on those cases had been seen, though nothing was fitted to them. With earlier builds and no larger supercell, a blind test passed our mark on 28 levels of Ti to Cu, nearly all in tetrahedral semiconductors, whose depths were 0.18 eV from measured ones on average (21% of the mean depth), though both in gaps of over 3.5 eV were 0.8 eV too high. Formation energies were checked only for 8 interstitial 3d metals in Si, and were 0.43 eV (16%) from measured ones on average, and mostly too low.", "formation_energies": "They are VASP's, all lowered by 0.20 eV, which is our DFT code's difference from it on single points at a charge of +2, each with its own elements. That is because VASP's PAW files here are lighter."}, "values": {"host_band_gap_in_HSE06_eV": 2.54, "stable_charges": [2, 1, 0], "further_charges_may_be_stable": true, "transition_levels": [{"charges": "+2/+1", "rests_on": "a hydrogen-like model with r²SCAN's band mass", "above_valence_band_eV": 2.41, "below_conduction_band_eV": 0.13, "kind": "shallow donor"}, {"charges": "+1/0", "rests_on": "a hydrogen-like model with r²SCAN's band mass", "above_valence_band_eV": 2.51, "below_conduction_band_eV": 0.03, "kind": "shallow donor"}], "formation_energy_with_fermi_level_at_valence_band_top_eV": {"+2": -4.22, "+1": -1.8, "0": 0.71}, "formation_energy_with_fermi_level_in_mid_gap_eV": -1.67, "growth_for_these_energies": {"favours_the_defect": "most", "chemical_potentials_from_elements_at_0_K_eV": {"Ti": -3.5, "Zn": 0.0}, "in_equilibrium_with": ["elemental Zn", "solid Zn₂Ti₃O₈ from the Materials Project"]}}, "bader_charges": {"method": "Bader's partition of r²SCAN's density in our DFT code, on VASP's structures and spins, in units of e. They are usually much smaller than formal charges.", "by_the_cell's_charge": {"+2": {"guest": 2.24, "atom_that_it_replaces": 1.29, "nearest_neighbours": [{"element": "O", "count": 4, "mean_charge": -1.24, "in_the_perfect_crystal": -1.29}]}}}, "second_code": {"method": "Our DFT code repeated the stable states in r²SCAN as single points on VASP's structures and spins, with its own PAW files and its own energies of the elements. It then searched each for a lower electronic state, with the spin free and the atoms held. The structures, the band edges, any change in a larger supercell and any hydrogen-like estimate are taken from the first calculation, so those aren't checked.", "formation_energy_from_the_elements_in_mid_gap": {"VASP_eV": -4.97, "dft_eV": -5.18, "difference_as_percent": -4.1}, "search_by_charge": {"+2": "It found no state more than 0.05 eV lower."}}}, "HSE06": {"method": {"name": "HSE06 supercell at one k-point, with the atoms relaxed from where r²SCAN left them after a search in PBEsol, and corrected for its size, with r²SCAN's changes of energy in a larger supercell of 140 atoms", "program": "Our DFT code, after the semilocal runs in VASP 6.6.1, with our own scripts for the search, the relaxations and the size correction", "known_error": "As it's run here, against 45 measured levels of 3d metals on a site (19 in Si or Ge), this method was 0.18 eV off on average, or 16% of the gap (101% at worst), where guessing mid-gap is 24% off. Any that it didn't find in the gap (7) count as at its edge. That missed our pass mark, since it often mistook the change from one guest to another. As it's run here, 30 levels of 3d metals were 0.18 eV from measured ones on average, or 21% of their mean depth. Any that it didn't find in the gap (5) count as at its edge. The tests of the method as it's run here weren't blind: the calculation, and our rules for which values count, were refined after results on those cases had been seen, though nothing was fitted to them."}, "values": {"host_band_gap_eV": 2.54, "stable_charges": [2, 1, 0], "further_charges_may_be_stable": true, "transition_levels": [{"charges": "+2/+1", "rests_on": "a hydrogen-like model with r²SCAN's band mass", "above_valence_band_eV": 2.41, "below_conduction_band_eV": 0.13, "kind": "shallow donor"}, {"charges": "+1/0", "rests_on": "a hydrogen-like model with r²SCAN's band mass", "above_valence_band_eV": 2.51, "below_conduction_band_eV": 0.03, "kind": "shallow donor"}]}}, "DD-RSH-CAM": {"method": {"name": "DD-RSH-CAM supercell at one k-point, with the atoms relaxed from where r²SCAN left them after a search in PBEsol, and corrected for its size, with r²SCAN's changes of energy in a larger supercell of 140 atoms", "program": "Our DFT code, after the semilocal runs in VASP 6.6.1, with our own scripts for the search, the relaxations and the size correction", "known_error": "As it's run here, against 42 measured levels of 3d metals on a site (19 in Si or Ge), this method was 0.23 eV off on average, or 19% of the gap (89% at worst), where guessing mid-gap is 24% off. Any that it didn't find in the gap (7) count as at its edge. That missed our pass mark, since it often mistook the change from one guest to another. It gave no value for 3 more. As it's run here, 27 levels of 3d metals were 0.44 eV from measured ones on average, or 51% of their mean depth. We count that as a miss. Any that it didn't find in the gap (7) count as at its edge. It gave no value for 3 more, which may be the harder ones. The tests of the method as it's run here weren't blind: the calculation, and our rules for which values count, were refined after results on those cases had been seen, though nothing was fitted to them."}, "values": {"host_band_gap_eV": 3.94, "stable_charges": [2, 1, 0], "further_charges_may_be_stable": true, "transition_levels": [{"charges": "+2/+1", "above_valence_band_eV": 3.56, "below_conduction_band_eV": 0.38}, {"charges": "+1/0", "above_valence_band_eV": null, "below_conduction_band_eV": null}], "capture_of_a_carrier": {"charge_before": 1, "captures": "hole", "zero_phonon_line_eV": 3.56, "relaxation_energy_eV": 1.36, "mean_phonon_energy_meV": 76, "huang_rhys_factor": 17.9, "classical_barrier_to_nonradiative_capture_eV": 0.89, "emission_peak_if_radiative_eV": 2.2, "emission_width_at_300_K_eV": 0.8}}}}, "agreement": "The functionals r²SCAN, HSE06 and DD-RSH-CAM agree that this defect can turn positive (a donor level), and that it is stable at a charge of +2, +1 and 0. A level counts here however deep it is, and needn't dope the crystal. Further charges may be stable in each. Of the levels that can be compared, (+2/+1) differs most: r²SCAN, HSE06 and DD-RSH-CAM put it 95%, 95% and 90% of the way up their gaps, and differ by 5% of the gap. In r²SCAN and HSE06 it is taken as shallow, with a hydrogen-like model's depth. Levels that aren't settled in DD-RSH-CAM are left out of this comparison, and may differ more. These results aren't independent: the hybrids start from r²SCAN's structures and spins, or from each other's, and try no other charge, and r²SCAN takes HSE06's band edges.", "formation_energy_from_the_elements_in_mid_gap": {"about": "The guest comes from its element at 0 K, and any atom that it replaces returns to its own, so no compound limits their chemical potentials. The Fermi level is in the middle of HSE06's gap, and each method has its own lowest charge there. The elements have r²SCAN's structures and magnetic orders in each method, but for weak moments and moves worth under 0.05 eV, and any change that r²SCAN found in a larger supercell is added in each. Unless it's noted otherwise, the r²SCAN and rev-vdW-DF2 values are VASP's, shifted by our DFT code's difference from it on single points in r²SCAN. The HSE06 value comes from the same code and supercells as its levels, with no dispersion forces. The rev-vdW-DF2 value comes from single points in VASP on r²SCAN's structures and spins, at each charge within 0.5 eV of the lowest in r²SCAN. HSE06's and rev-vdW-DF2's formation energies haven't been checked against measurements. HSE06's value rests on elemental Ti, and a hybrid is poorly suited to a metal with partly filled d bands. The shift of VASP's values is 0.20 eV downwards.", "r²SCAN": {"program": "VASP, shifted towards our DFT code", "charge": 2, "energy_eV": -5.18}, "HSE06": {"program": "our DFT code", "charge": 2, "energy_eV": -5.26, "by_charge_with_fermi_level_at_valence_band_top_eV": {"+2": -7.8}}, "rev-vdW-DF2": {"program": "VASP, shifted towards our DFT code", "charge": 2, "energy_eV": -5.09}, "agreement": {"on_the_sign": "they agree", "spread_eV": 0.17, "spread_as_percent_of_the_mean_size": 3}}, "explaining_quantities": {"about": "These are for the first supercell, and the charges that came out stable, except those whose energy is only an estimate. Each functional relaxes from the last one's structure, and stops once it's predicted to gain under 8 meV more (16 in r²SCAN, after its first step), so distances may be a few hundredths of an Å off its own minimum, or still the last one's. One k-point can split bonds that should be equal, by as much as 6% for a soft centre in a narrow gap, and so a splitting of that size doesn't show a real distortion. A guest's move off its site may be false too. Orbitals are Kohn–Sham ones at the supercell's one k-point, which misses the band edges, and count from that functional's own valence-band top with no correction for the cell's charge, so they aren't transition levels. The nearest atoms needn't all be bonded.", "host_band_edges_on_r²SCAN's_structure_with_the_mean_potentials_aligned": {"r²SCAN": {"valence_band_top_eV": 0.0, "conduction_band_bottom_eV": 1.23}, "HSE06": {"valence_band_top_eV": -0.91, "conduction_band_bottom_eV": 1.63}}, "host_static_permittivity_in_r²SCAN_principal_values": [8.8, 8.8, 9.7], "r²SCAN": {"moments_and_shares": "within VASP's atomic spheres", "nearest_atoms_of_the_replaced_atom_Å": {"O": [1.97, 1.97, 1.97, 1.98]}, "by_charge": {"+2": {"nearest_atoms_Å": {"O": [1.84, 1.85, 1.85, 1.85]}, "guest_off_its_site_Å": 0.02, "largest_move_of_a_host_atom_Å": 0.15, "the_cell's_moment_μB": 0, "highest_filled_orbital": {"eV": -0.19, "percent_on_the_guest": 0}, "lowest_empty_orbital": {"eV": 2.01, "percent_on_the_guest": 3}}}}, "HSE06": {"moments_and_shares": "Hirshfeld's and Voronoi's, in our DFT code", "nearest_atoms_of_the_replaced_atom_Å": {"O": [1.97, 1.97, 1.97, 1.98]}, "by_charge": {"+2": {"nearest_atoms_Å": {"O": [1.82, 1.83, 1.83, 1.83]}, "guest_off_its_site_Å": 0.01, "largest_move_of_a_host_atom_Å": 0.16, "the_cell's_moment_μB": 0, "highest_filled_orbital": {"eV": -0.21, "percent_on_the_guest": 0}, "lowest_empty_orbital": {"eV": 3.3, "percent_on_the_guest": 1}}}}, "DD-RSH-CAM": {"moments_and_shares": "Hirshfeld's and Voronoi's, in our DFT code", "nearest_atoms_of_the_replaced_atom_Å": {"O": [1.97, 1.97, 1.97, 1.98]}, "by_charge": {"+2": {"nearest_atoms_Å": {"O": [1.82, 1.82, 1.82, 1.83]}, "guest_off_its_site_Å": 0.01, "largest_move_of_a_host_atom_Å": 0.17, "the_cell's_moment_μB": 0, "highest_filled_orbital": {"eV": -0.22, "percent_on_the_guest": 0}, "lowest_empty_orbital": {"eV": 4.69, "percent_on_the_guest": 1}}, "+1": {"nearest_atoms_Å": {"O": [1.91, 1.93, 1.94, 1.96]}, "guest_off_its_site_Å": 0.06, "largest_move_of_a_host_atom_Å": 0.08, "the_cell's_moment_μB": 1, "moment_on_the_guest_μB": 0.88, "highest_filled_orbital": {"eV": 1.93, "percent_on_the_guest": 74}, "lowest_empty_orbital": {"eV": 4.78, "percent_on_the_guest": 1}}}}}, "structure": {"host": {"relaxed_in": "r²SCAN", "relaxed_by": "our DFT code", "cell": {"a": 3.235, "c": 5.212}, "sites": [["Zn", "2b", "1/3", "2/3", 0], ["O", "2b", "1/3", "2/3", 0.3796]], "starting_structure": "a measured one from the Crystallography Open Database"}, "defect_in_r²SCAN": {"supercell_vectors_Å": [[9.706, 0.0, 0.0], [4.853, 8.406, 0.0], [0.0, 0.0, 10.423]], "the_16_nearest_atoms_from_the_guest_by_charge_Å": {"+2": [["O", 0.01, 0.0, 1.84], ["O", 0.01, 1.75, -0.58], ["O", -1.52, -0.88, -0.58], ["O", 1.53, -0.87, -0.58], ["O", 0.01, -0.01, -3.16], ["Zn", 0.0, 1.89, -2.68], ["Zn", -1.64, -0.95, -2.67], ["Zn", -3.28, 0.03, 0.02], ["Zn", 1.65, -0.95, -2.67], ["Zn", 0.0, 1.93, 2.66], ["Zn", -1.61, -2.87, 0.02], ["Zn", -1.67, -0.97, 2.66], ["Zn", 1.68, -0.98, 2.66], ["Zn", -1.66, 2.85, 0.02], ["Zn", 1.68, 2.84, 0.03], ["Zn", 3.31, 0.03, 0.02]]}}}, "notes": {"on all the methods": ["Charges from +2 to 0 were calculated, in a supercell of 72 atoms whose images lie 9.7 Å apart. There, at one mean-value k-point, away from Γ, VASP relaxed 14 defect structures with PBEsol, and then, with r²SCAN, the best at each charge that the defect held. A relaxation stops, often at its first step in the second functional, once it is predicted to gain under 4 meV more in the first or 8 meV in the second (16 after its first step), and that gain is counted. One that runs out of steps may have up to 50 meV left. The size correction (after Kumagai and Oba) uses a static permittivity of 8.8 to 9.7 by axis. Of the structures in PBEsol, 4 began from random distortions, at a charge of +2. Where PBEsol left other forms near the best there, the lowest few were relaxed in r²SCAN too. That stage found no clearly lower state that is counted.", "Only the nearest neighbours are listed, so longer bonds may be left out.", "Every value leaves out spin–orbit coupling, which in r²SCAN narrows the host's gap by 0.02 eV (2%).", "The host was relaxed with its symmetry kept. On a coarser k-mesh that both codes took, VASP's gap with the supercell's PAW files differs from our DFT code's in HSE06 by −0.058 eV (−2.3%), and in DD-RSH-CAM by −0.083 eV (−2.1%). The conduction-band bottom is set by our DFT code's gap, so depths below it from VASP's cells would change by as much against VASP's own.", "DD-RSH-CAM's share of exact exchange comes from the electronic permittivity in r²SCAN, and wasn't made self-consistent. Fitted to the screening in the random-phase approximation on r²SCAN's bands, its inverse range is 1.40 Å⁻¹.", "The search can still miss a lower structure. In 91 settled defects of a random sample, twelve further random starting structures at each charge that they held lowered the least energy at some Fermi level by over 0.1 eV in 11, in r²SCAN's first supercell. The median of those falls was 0.4 eV (17% of the gap), and the largest 1.9 eV. Counting unstable charges too, 27 of 424 states fell by over 0.1 eV. This record's values include no such further random structures.", "To scale any error here, 0.1 eV is 3.9% of this crystal's gap in HSE06. The tests and other runs of ours that the methods' notes cite mostly used earlier builds of the programs."], "on r²SCAN": ["Aligned by the mean electrostatic potential, HSE06's valence-band top lies 0.92 eV below r²SCAN's, and its conduction-band bottom 0.40 eV above r²SCAN's, whose gap is 1.23 eV with the supercell's settings. Unless it is said below, a deep level stays put while those edges move, so its depth changes by that edge's shift.", "With r²SCAN, VASP also relaxed the states that are stable or nearly so in a larger supercell, of 140 atoms whose images lie 12.4 Å apart, and corrected them likewise. That changed their energies by −0.05 eV at +2 and +0.02 eV at +1 with the electron trapped. The results include those changes, while the structures are the first cell's. Any other charge takes the change of the nearest one that was repeated without a trapped carrier. Counting from the valence-band top, the first cell alone gave (+2/+1) at 2.39 eV; (+1/0) not settled.", "The level (+2/+1) is shallow: no deeper state of its electron was found by a search that began in PBEsol, and a hydrogen-like model with a calculated band mass of 0.2 free-electron masses binds it by roughly 0.13 eV. The level (+1/0) is shallow: no deeper state of its electron was found by a search that began in PBEsol, and a hydrogen-like model with a calculated band mass of 0.2 free-electron masses binds it by roughly 0.034 eV.", "At a charge of +2, it has 4 O at 1.85 Å, where Zn had 4 O at 1.97 Å.", "Where Ti has a partly filled d or f shell, its levels are less sure, since r²SCAN misplaces such a shell. No run was made at a negative charge, since the search stops where PBEsol shows no level of the defect's own for more electrons, so such a state isn't ruled out.", "O₂ is taken as no richer than at 1000 K and 1 bar, and all else is at 0 K. With the Fermi level less than 2.11 eV above the valence-band top its energy is below zero, so it would form until it had pushed the Fermi level back.", "HSE06 often makes so wide a gap too narrow, by a few tenths of an eV or, in the widest, by over 2 eV, so levels may lie further from one edge or both than is given, and one just inside the true gap may be missed. The edges' error also passes into the formation energies of charged states, and of those with a shallow or localised carrier.", "The chemical potentials rest on energies at 0 K in r²SCAN, by our DFT code, of the elements, the host and any competing phases, each relaxed within its symmetry and searched for lower magnetic states in small cells. Those phases were picked from lists of known and predicted crystals by earlier calculations and learned potentials' estimates, so one may have been missed. Unmeasured cells that seem to be only the host with a little of the guest weren't counted.", "The potentials depend on a compound of which our lists have no measured structure. If it isn't really so stable, the defect would usually cost less."], "on HSE06": ["Our DFT code then relaxed the perfect cell and three of the defect's structures in HSE06, on the same lattice. The perfect cell's atoms moved by up to 0.01 Å, which gained 0.00 eV, and the defect's structures were given the same moves beforehand. The valence-band top and the gap of 2.54 eV are HSE06's by our DFT code for the crystal's own cell, whose atoms were relaxed likewise, but on a k-mesh and with its symmetry kept. That hardly changed the gap.", "At each structure's end our DFT code searched for a lower electronic state, with the net spin free. The atoms were held in that search, so it can miss a state that is lower only once they have moved. For the states that count it found none more than 0.03 eV lower.", "With r²SCAN, VASP also relaxed the states that are stable or nearly so in a larger supercell, of 140 atoms whose images lie 12.4 Å apart, and corrected them likewise. That changed their energies by −0.05 eV at +2 and +0.02 eV at +1. HSE06 wasn't run in that cell, and its energies at those charges are given the same changes. Any other charge takes the change of the nearest one that was repeated without a trapped carrier. Where its own electron is spread and not trapped, that state takes the change of the one without it.", "As the Fermi level rises through the gap, the defect's charge goes from +2 to +1, then 0. (+2/+1) is shallow: no deeper state of its electron was found, and a hydrogen-like model with a calculated band mass of 0.2 free-electron masses binds it by roughly 0.13 eV. (+1/0) is shallow: no deeper state of its electron was found, and a hydrogen-like model with a calculated band mass of 0.2 free-electron masses binds it by roughly 0.034 eV. No negative state was found to be stable in the gap.", "Counting from the valence-band top, the study from r²SCAN's energies, in the same gap, has (+2/+1) shallow, about 0.13 eV from the conduction-band bottom by a hydrogen-like model; (+1/0) shallow, about 0.034 eV from the conduction-band bottom by a hydrogen-like model.", "At a charge of +2, it has 4 O at 1.83 Å, where Zn had 4 O at 1.97 Å.", "The defect's own relaxation in HSE06 gained 0.03 eV at +2 and 0.01 eV at +1.", "Where Ti has a partly filled d or f shell, its levels are less sure, since its starting structures and spins come from semilocal functionals, and a hybrid too can misplace such a shell. No run was made at a negative charge, since the search stops where PBEsol shows no level of the defect's own for more electrons, so such a state isn't ruled out.", "These further numbers aren't settled. Another state at a charge of +1 isn't counted, since some of the charge is in a band. If it is counted, then by HSE06's own states, at +2 and +1, (+2/+1) lies 0.13 eV inside the conduction band. The energy of so spread an electron depends on the cell. At its one k-point, the perfect crystal's lowest empty level lies 0.87 eV above the conduction-band bottom, and the electron gains up to 0.15 eV by exchange with itself.", "A shallow level's depth isn't the hybrid's own, since the model takes the mass and permittivity that the study in r²SCAN used. HSE06 often makes so wide a gap too narrow, by a few tenths of an eV or, in the widest, by over 2 eV, so levels may lie further from one edge or both than is given, and one just inside the true gap may be missed."], "on DD-RSH-CAM": ["Our DFT code then relaxed the perfect cell and three of the defect's structures in DD-RSH-CAM, on the same lattice. The perfect cell's atoms moved by up to 0.01 Å, which gained 0.01 eV, and the defect's structures were given the same moves beforehand. The valence-band top and the gap of 3.94 eV are DD-RSH-CAM's by our DFT code for the crystal's own cell, whose atoms were relaxed likewise, but on a k-mesh and with its symmetry kept. That hardly changed the gap. DD-RSH-CAM's share of exact exchange falls from 100% at short range to 23% at long range, which is the inverse of the crystal's electronic permittivity, and is half way between at 0.3 Å.", "At each structure's end our DFT code searched for a lower electronic state, with the net spin free. The atoms were held in that search, so it can miss a state that is lower only once they have moved. For the states that count it found none more than 0.03 eV lower.", "With r²SCAN, VASP also relaxed the states that are stable or nearly so in a larger supercell, of 140 atoms whose images lie 12.4 Å apart, and corrected them likewise. That changed their energies by −0.05 eV at +2 and +0.02 eV at +1. DD-RSH-CAM wasn't run in that cell, and its energies at those charges are given the same changes. Any other charge takes the change of the nearest one that was repeated without a trapped carrier. Where its own electron is spread and not trapped, that state takes the change of the one without it.", "As the Fermi level rises through the gap, the defect's charge goes from +2 to +1, then 0. (+2/+1) lies 3.56 eV above the valence-band top and 0.38 eV below the conduction-band bottom. (+1/0) isn't settled: at a charge of 0, a further electron may well be held like the one before it, but this method can't show by how much. It isn't known whether the defect can turn negative.", "Counting from the valence-band top, the study from r²SCAN's energies, in HSE06's gap of 2.5 eV, has (+2/+1) shallow, about 0.13 eV from the conduction-band bottom by a hydrogen-like model; (+1/0) shallow, about 0.034 eV from the conduction-band bottom by a hydrogen-like model.", "At a charge of +2, it has 4 O at 1.82 Å, where Zn had 4 O at 1.97 Å. At a charge of +1, with one unpaired electron and 89% of the atoms' spin on one Ti, it has 4 O at 1.91 to 1.96 Å, where Zn had 4 O at 1.97 Å.", "The defect's own relaxation in DD-RSH-CAM gained 0.08 eV at +2 and 0.01 eV at +1.", "At a charge of +1 the defect can capture a hole from the valence-band top, which frees 3.56 eV. The atoms then move, by 1.7 amu^½ Å in mass-weighted distance, and give 1.36 eV to phonons, so the emission peaks at 2.20 eV. Of that relaxation, 0.30 eV is the correction for the cell's size, mostly for the ions' polarisation beyond it. The motion and its forces are only those within the cell. By the forces that set off that motion, the phonons' mean energy is 76 meV, and so the Huang–Rhys factor is 18. That makes the band 0.76 eV wide at half its height in the cold, and 0.80 eV at 300 K. The two states' parabolas cross 0.89 eV up, which is the classical barrier to capture without light. Any error in DD-RSH-CAM's gap passes into these energies. Stiff modes rule the phonons' mean energy, so the Huang–Rhys factor is a lower bound. This isn't the light of a transition within Ti's own d or f shells, which wasn't calculated. This hybrid's light, as it's calculated here, wasn't checked against measurement.", "Where Ti has a partly filled d or f shell, its levels are less sure, since its starting structures and spins come from semilocal functionals, and a hybrid too can misplace such a shell.", "In our tests on oxides of Zn, Cd or main-group metals, DD-RSH-CAM's gap was usually wider than the measured one, in nine of them by 0.7 eV on average. So this gap may be too wide, and levels may lie nearer one edge or both than is given."]}, "run_times": ["HSE06 single point, with a search for lower states, in our DFT code (72 atoms): 217 s on 8 vCPUs (AMD EPYC).", "HSE06 relaxation, with a search for lower states, in our DFT code (72 atoms): 137 s on 8 vCPUs (AMD EPYC).", "HSE06 band edges of the host in our DFT code (4 atoms): 7 s on 16 vCPUs (AMD EPYC).", "HSE06 relaxation of the host's own cell in our DFT code (4 atoms): 24 s on 8 vCPUs (Intel Xeon).", "HSE06 band edges of the host in our DFT code (4 atoms): 31 s on 8 vCPUs (Intel Xeon).", "HSE06 relaxation, with a search for lower states, in our DFT code, 3 runs (72 atoms): 15 to 28 s each on one H200.", "DD-RSH-CAM single point, with a search for lower states, in our DFT code (72 atoms): 311 s on 8 vCPUs (AMD EPYC).", "DD-RSH-CAM relaxation, with a search for lower states, in our DFT code (72 atoms): 222 s on 8 vCPUs (AMD EPYC).", "DD-RSH-CAM band edges of the host in our DFT code (4 atoms): 9 s on 16 vCPUs (AMD EPYC).", "DD-RSH-CAM relaxation of the host's own cell in our DFT code (4 atoms): 46 s on 8 vCPUs (Intel Xeon).", "DD-RSH-CAM band edges of the host in our DFT code (4 atoms): 44 s on 8 vCPUs (Intel Xeon).", "DD-RSH-CAM relaxation, with a search for lower states, in our DFT code (72 atoms): 28 s on one H100.", "DD-RSH-CAM relaxation, with a search for lower states, in our DFT code, 2 runs (72 atoms): 46 to 55 s each on one H200.", "DD-RSH-CAM single point, with a search for lower states, in our DFT code (72 atoms): 11 s on one H200.", "HSE06 single point of a reference in our DFT code, 2 runs (2 atoms): 28 to 37 s each on 8 vCPUs (AMD EPYC).", "r²SCAN single point, with a search for lower states, in our DFT code, 2 runs (72 atoms): 30 to 48 s each on 8 vCPUs (AMD EPYC).", "r²SCAN single point of a reference in our DFT code, 2 runs (2 atoms): 6 s each on 8 vCPUs (AMD EPYC)."]}